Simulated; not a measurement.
{"formula": "Zn2(PO4)F", "space_group": "C2/c", "property": "spin–orbit splittings at the band edges", "method": {"name": "r²SCAN with spin–orbit coupling", "program": "dft", "known_error": "In our tests on 11 semiconductors with no atom heavier than tellurium, r²SCAN's split-off energies were typically 5% under the measured ones (in Carrier and Wei, arXiv:cond-mat/0403409), while its gaps are usually too narrow, and its spin splittings have had only one test against measurement (Sakano et al., arXiv:1205.3005)."}, "notes": ["The bands, and so the gap, were made self-consistent with spin–orbit coupling, with no atom moved.", "The crystal has an inversion, which with time reversal keeps every level twofold, so no band's spins are split.", "Coordinates of k are in the reciprocal axes of the conventional cell.", "The remaining notes are on the crystal's structure and ground state.", "The gap in r²SCAN is typically 20 to 30% too narrow, by our tests."], "values": {"r²SCAN_gap_without_the_coupling_eV": 4.09, "r²SCAN_gap_with_the_coupling_eV": 4.09, "valence_top_at": "zone-boundary point k = (0.5, 0.5, 0)", "conduction_bottom_at": "Γ", "valence_spin_splitting_meV": 0, "valence_spin_splitting_coefficient_α_eV_Å": 0, "conduction_spin_splitting_meV": 0, "conduction_spin_splitting_coefficient_α_eV_Å": 0}, "structure": {"cell": {"a": 12.875, "b": 6.373, "c": 9.709, "beta": 118.26}, "sites": [["Zn", "8f", 0.0594, 0.2244, 0.0056], ["Zn", "8f", 0.1579, 0.394, 0.3592], ["P", "8f", 0.1742, 0.0986, 0.8066], ["O", "8f", 0.0792, 0.0437, 0.6401], ["O", "8f", 0.1321, 0.2898, 0.8649], ["O", "8f", 0.1925, 0.0834, 0.4201], ["O", "8f", 0.2094, 0.3489, 0.1946], ["F", "8f", 0.0174, 0.3892, 0.3956]], "relaxed_in": "r²SCAN", "starting_structure": "a guess, made by putting other elements into another crystal's structure, and relaxing or resizing it with learned potentials"}, "ground_state": {"method": "r²SCAN", "program": "dft", "energy_above_hull_meV_per_atom": 0, "magnetic_order": "none"}, "notes_on_the_results": {"notes": ["Without the coupling, neither edge is a threefold level that lies clear of the other bands, so no split-off energy is given."]}, "run_times": {"this_property": ["r²SCAN+SOC single point with band energies (32 atoms, 30 k-points, with a search for the band edges over many further k-points): 46 s on 16 vCPUs (AMD EPYC)."]}}